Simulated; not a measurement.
{"material": "amorphous Sr₀.₆Sc₀.₄O₁.₂ on 4H-SiC", "family": "amorphous insulators on GaN and silicon carbide", "design": {"channel": "4H-SiC", "host": "Sr", "guest": "Sc", "share": 0.4, "nitrogen": 0}, "what": "one periodic stack of amorphous Sr₀.₆Sc₀.₄O₁.₂ and 4H-SiC(0001), with two interfaces", "formula": "Sc18Sr27C120H24O66Si120", "method": "Quenched from the melt with the learned potential PET-MAD, and partly relaxed in r²SCAN with the channel's inner planes held. The barriers use this stack's line-up, HSE06 edges for the channel, and dielectric-dependent PBE0 edges for the vibrating glass. The channel is two mirrored halves, whose backs are capped with hydrogen and face each other across a gap.", "check_against_measurements": {"summary": "Barriers for holes were compared with 18 photoemission values from three groups, mostly of simple oxides on GaN. A change of insulator within one group's values was 0.63 eV off, against 1.03 eV for predicting no change, but among the metal oxides alone it was hardly better than predicting no change. Barriers for electrons failed the same check (1.6 eV off, no better than no change), and oxynitrides, the interface's own dipole and the other properties are unchecked.", "properties": {"barrier for holes": {"bar": "missed, with an error in a change of 0.63 eV, where 0.5 was allowed and predicting no change gives 1.03", "least_change_taken_as_resolved": "0.65 eV"}}, "failed": {"barrier for electrons": "an error in a change of 1.63 eV, against a bar of 0.50 and 1.60 for predicting no change"}}, "known_limit": "Against 12 measured cases on GaN and SiC, ten of this method's conduction edges were within about 0.8 eV, as often high as low. MgO's was about 3 eV too low, and that of an oxide of Al and Ti 1.5 eV too high. So a change in the barrier for electrons between insulators was no better than predicting none.", "caveats": ["By our own rule, a cell is partly crystallised if its cations' strongest Bragg peak is over half a perfect crystal's. Glassy ones have 0.15 to 0.4 of it, and some lie between.", "The hybrid's gaps of these glasses can miss those of real films by about 2 eV either way. Silica's is 9.9 eV against a measured 8.9 (Afanas'ev and Stesmans, 2000), and MgO's barriers on GaN are 2.3 eV for holes and 0.1 for electrons, against a measured 1.2 and 2.8 (Supardan and colleagues, 2019)."], "quench_ps": 13.8, "partly_crystallised": false, "strongest_bragg_peak_of_the_cations": 0.324, "barriers_ev": {"electrons": 0.486, "holes": 1.318}, "r2scan_gap_at_one_k_point_ev": 1.737, "largest_force_left_ev_angstrom": 0.104, "structure_from_learned_potential": {"lattice_angstrom": [[9.228, 5.328, 0.0], [-9.228, 5.328, 0.0], [0.0, 0.0, 48.768]], "sites_fractional": [["Si", 0.0006, 0.5003, 0.5624], ["Si", 0.1699, 0.8371, 0.5619], ["Si", 0.0023, 0.0014, 0.5534], ["Si", 0.1658, 0.3341, 0.5636], ["Si", 0.3324, 0.6671, 0.5542], ["Si", 0.3319, 0.1637, 0.5637], ["Si", 0.5017, 0.5034, 0.5645], ["Si", 0.668, 0.8312, 0.5635], ["Si", 0.5002, 0.0014, 0.5652], ["Si", 0.6667, 0.3381, 0.5637], ["Si", 0.8355, 0.6671, 0.5631], ["Si", 0.8379, 0.1709, 0.564], ["C", 0.1662, 0.6687, 0.5482], ["C", 0.3364, 0.0012, 0.5494], ["C", 0.1691, 0.1701, 0.5488], ["C", 0.3333, 0.4995, 0.5494], ["C", 0.5021, 0.8352, 0.55], ["C", 0.4971, 0.3342, 0.5503], ["C", 0.6681, 0.6669, 0.5498], ["C", 0.8329, 0.0004, 0.5494], ["C", 0.6676, 0.1672, 0.5509], ["C", 0.8351, 0.5018, 0.5492], ["C", 0.0019, 0.8335, 0.5483], ["C", 0.0018, 0.3346, 0.5493], ["Si", 0.1659, 0.6669, 0.5094], ["Si", 0.335, 0.0011, 0.5109], ["Si", 0.168, 0.1681, 0.5097], ["Si", 0.3334, 0.4991, 0.51], ["Si", 0.501, 0.8346, 0.5102], ["Si", 0.5, 0.3336, 0.5114], ["Si", 0.6667, 0.6658, 0.511], ["Si", 0.8324, 0.0001, 0.5099], ["Si", 0.6666, 0.1674, 0.5116], ["Si", 0.8327, 0.4995, 0.5108], ["Si", 0.0, 0.8325, 0.5094], ["Si", 0.9995, 0.3333, 0.5108], ["C", 0.1667, 0.5, 0.4975], ["C", 0.3333, 0.8333, 0.4975], ["C", 0.1667, 1.0, 0.4975], ["C", 0.3333, 0.3333, 0.4975], ["C", 0.5, 0.6667, 0.4975], ["C", 0.5, 0.1667, 0.4975], ["C", 0.6667, 0.5, 0.4975], ["C", 0.8333, 0.8333, 0.4975], ["C", 0.6667, 1.0, 0.4975], ["C", 0.8333, 0.3333, 0.4975], ["C", 0.0, 0.6667, 0.4975], ["C", 0.0, 0.1667, 0.4975], ["Si", 0.1667, 0.5, 0.4587], ["Si", 0.3333, 0.8333, 0.4587], ["Si", 0.1667, 1.0, 0.4587], ["Si", 0.3333, 0.3333, 0.4587], ["Si", 0.5, 0.6667, 0.4587], ["Si", 0.5, 0.1667, 0.4587], ["Si", 0.6667, 0.5, 0.4587], ["Si", 0.8333, 0.8333, 0.4587], ["Si", 0.6667, 1.0, 0.4587], ["Si", 0.8333, 0.3333, 0.4587], ["Si", 0.0, 0.6667, 0.4587], ["Si", 0.0, 0.1667, 0.4587], ["C", 0.1667, 0.6667, 0.4457], ["C", 0.3333, 0.0, 0.4457], ["C", 0.1667, 0.1667, 0.4457], ["C", 0.3333, 0.5, 0.4457], ["C", 0.5, 0.8333, 0.4457], ["C", 0.5, 0.3333, 0.4457], ["C", 0.6667, 0.6667, 0.4457], ["C", 0.8333, 0.0, 0.4457], ["C", 0.6667, 0.1667, 0.4457], ["C", 0.8333, 0.5, 0.4457], ["C", 0.0, 0.8333, 0.4457], ["C", 0.0, 0.3333, 0.4457], ["Si", 0.1667, 0.6667, 0.407], ["Si", 0.3333, 0.0, 0.407], ["Si", 0.1667, 0.1667, 0.407], ["Si", 0.3333, 0.5, 0.407], ["Si", 0.5, 0.8333, 0.407], ["Si", 0.5, 0.3333, 0.407], ["Si", 0.6667, 0.6667, 0.407], ["Si", 0.8333, 0.0, 0.407], ["Si", 0.6667, 0.1667, 0.407], ["Si", 0.8333, 0.5, 0.407], ["Si", 0.0, 0.8333, 0.407], ["Si", 0.0, 0.3333, 0.407], ["C", 1.0, 0.5, 0.3942], ["C", 0.1667, 0.8333, 0.3942], ["C", 0.0, 0.0, 0.3942], ["C", 0.1667, 0.3333, 0.3942], ["C", 0.3333, 0.6667, 0.3942], ["C", 0.3333, 0.1667, 0.3942], ["C", 0.5, 0.5, 0.3942], ["C", 0.6667, 0.8333, 0.3942], ["C", 0.5, 1.0, 0.3942], ["C", 0.6667, 0.3333, 0.3942], ["C", 0.8333, 0.6667, 0.3942], ["C", 0.8333, 0.1667, 0.3942], ["Si", 1.0, 0.5, 0.3554], ["Si", 0.1667, 0.8333, 0.3554], ["Si", 0.0, 0.0, 0.3554], ["Si", 0.1667, 0.3333, 0.3554], ["Si", 0.3333, 0.6667, 0.3554], ["Si", 0.3333, 0.1667, 0.3554], ["Si", 0.5, 0.5, 0.3554], ["Si", 0.6667, 0.8333, 0.3554], ["Si", 0.5, 1.0, 0.3554], ["Si", 0.6667, 0.3333, 0.3554], ["Si", 0.8333, 0.6667, 0.3554], ["Si", 0.8333, 0.1667, 0.3554], ["C", 0.1667, 0.6667, 0.3425], ["C", 0.3333, 0.0, 0.3425], ["C", 0.1667, 0.1667, 0.3425], ["C", 0.3333, 0.5, 0.3425], ["C", 0.5, 0.8333, 0.3425], ["C", 0.5, 0.3333, 0.3425], ["C", 0.6667, 0.6667, 0.3425], ["C", 0.8333, 0.0, 0.3425], ["C", 0.6667, 0.1667, 0.3425], ["C", 0.8333, 0.5, 0.3425], ["C", 0.0, 0.8333, 0.3425], ["C", 0.0, 0.3333, 0.3425], ["H", 0.1667, 0.6667, 0.3205], ["H", 0.3333, 0.0, 0.3205], ["H", 0.1667, 0.1667, 0.3205], ["H", 0.3333, 0.5, 0.3205], ["H", 0.5, 0.8333, 0.3205], ["H", 0.5, 0.3333, 0.3205], ["H", 0.6667, 0.6667, 0.3205], ["H", 0.8333, 0.0, 0.3205], ["H", 0.6667, 0.1667, 0.3205], ["H", 0.8333, 0.5, 0.3205], ["H", 0.0, 0.8333, 0.3205], ["H", 0.0, 0.3333, 0.3205], ["Si", 0.9986, 0.5054, 0.9994], ["Si", 0.1655, 0.8349, 0.9997], ["Si", 0.0042, 0.0083, 0.9998], ["Si", 0.1688, 0.3364, 0.9993], ["Si", 0.3273, 0.6658, 0.999], ["Si", 0.3326, 0.1711, 0.9991], ["Si", 0.4978, 0.5046, 0.9996], ["Si", 0.6677, 0.8393, 0.9987], ["Si", 0.4988, 0.0025, 0.996], ["Si", 0.6671, 0.3466, 0.0], ["Si", 0.8363, 0.6751, 0.0005], ["Si", 0.8341, 0.1701, 0.0065], ["C", 0.1642, 0.6681, 0.0132], ["C", 0.335, 0.0035, 0.0115], ["C", 0.168, 0.1719, 0.0132], ["C", 0.3319, 0.5026, 0.013], ["C", 0.4986, 0.8365, 0.011], ["C", 0.4984, 0.3376, 0.013], ["C", 0.6668, 0.6716, 0.0123], ["C", 0.8338, 0.0031, 0.0134], ["C", 0.6658, 0.172, 0.0111], ["C", 0.8353, 0.5074, 0.0133], ["C", 0.0015, 0.8399, 0.0131], ["C", 0.0017, 0.3384, 0.0124], ["Si", 0.1663, 0.6671, 0.0515], ["Si", 0.3338, 0.0002, 0.0507], ["Si", 0.1675, 0.1676, 0.0515], ["Si", 0.3334, 0.5004, 0.0514], ["Si", 0.4991, 0.8336, 0.0505], ["Si", 0.4994, 0.3342, 0.0515], ["Si", 0.6663, 0.6673, 0.0513], ["Si", 0.8333, 0.9996, 0.0523], ["Si", 0.6653, 0.167, 0.0516], ["Si", 0.834, 0.502, 0.0517], ["Si", 0.0006, 0.8345, 0.0516], ["Si", 0.0013, 0.3349, 0.0521], ["C", 0.1667, 0.5, 0.0644], ["C", 0.3333, 0.8333, 0.0644], ["C", 0.1667, 1.0, 0.0644], ["C", 0.3333, 0.3333, 0.0644], ["C", 0.5, 0.6667, 0.0644], ["C", 0.5, 0.1667, 0.0644], ["C", 0.6667, 0.5, 0.0644], ["C", 0.8333, 0.8333, 0.0644], ["C", 0.6667, 1.0, 0.0644], ["C", 0.8333, 0.3333, 0.0644], ["C", 0.0, 0.6667, 0.0644], ["C", 0.0, 0.1667, 0.0644], ["Si", 0.1667, 0.5, 0.1033], ["Si", 0.3333, 0.8333, 0.1033], ["Si", 0.1667, 1.0, 0.1033], ["Si", 0.3333, 0.3333, 0.1033], ["Si", 0.5, 0.6667, 0.1033], ["Si", 0.5, 0.1667, 0.1033], ["Si", 0.6667, 0.5, 0.1033], ["Si", 0.8333, 0.8333, 0.1033], ["Si", 0.6667, 1.0, 0.1033], ["Si", 0.8333, 0.3333, 0.1033], ["Si", 0.0, 0.6667, 0.1033], ["Si", 0.0, 0.1667, 0.1033], ["C", 0.1667, 0.6667, 0.1162], ["C", 0.3333, 0.0, 0.1162], ["C", 0.1667, 0.1667, 0.1162], ["C", 0.3333, 0.5, 0.1162], ["C", 0.5, 0.8333, 0.1162], ["C", 0.5, 0.3333, 0.1162], ["C", 0.6667, 0.6667, 0.1162], ["C", 0.8333, 0.0, 0.1162], ["C", 0.6667, 0.1667, 0.1162], ["C", 0.8333, 0.5, 0.1162], ["C", 0.0, 0.8333, 0.1162], ["C", 0.0, 0.3333, 0.1162], ["Si", 0.1667, 0.6667, 0.1549], ["Si", 0.3333, 0.0, 0.1549], ["Si", 0.1667, 0.1667, 0.1549], ["Si", 0.3333, 0.5, 0.1549], ["Si", 0.5, 0.8333, 0.1549], ["Si", 0.5, 0.3333, 0.1549], ["Si", 0.6667, 0.6667, 0.1549], ["Si", 0.8333, 0.0, 0.1549], ["Si", 0.6667, 0.1667, 0.1549], ["Si", 0.8333, 0.5, 0.1549], ["Si", 0.0, 0.8333, 0.1549], ["Si", 0.0, 0.3333, 0.1549], ["C", 1.0, 0.5, 0.1677], ["C", 0.1667, 0.8333, 0.1677], ["C", 0.0, 0.0, 0.1677], ["C", 0.1667, 0.3333, 0.1677], ["C", 0.3333, 0.6667, 0.1677], ["C", 0.3333, 0.1667, 0.1677], ["C", 0.5, 0.5, 0.1677], ["C", 0.6667, 0.8333, 0.1677], ["C", 0.5, 1.0, 0.1677], ["C", 0.6667, 0.3333, 0.1677], ["C", 0.8333, 0.6667, 0.1677], ["C", 0.8333, 0.1667, 0.1677], ["Si", 1.0, 0.5, 0.2065], ["Si", 0.1667, 0.8333, 0.2065], ["Si", 0.0, 0.0, 0.2065], ["Si", 0.1667, 0.3333, 0.2065], ["Si", 0.3333, 0.6667, 0.2065], ["Si", 0.3333, 0.1667, 0.2065], ["Si", 0.5, 0.5, 0.2065], ["Si", 0.6667, 0.8333, 0.2065], ["Si", 0.5, 1.0, 0.2065], ["Si", 0.6667, 0.3333, 0.2065], ["Si", 0.8333, 0.6667, 0.2065], ["Si", 0.8333, 0.1667, 0.2065], ["C", 0.1667, 0.6667, 0.2194], ["C", 0.3333, 0.0, 0.2194], ["C", 0.1667, 0.1667, 0.2194], ["C", 0.3333, 0.5, 0.2194], ["C", 0.5, 0.8333, 0.2194], ["C", 0.5, 0.3333, 0.2194], ["C", 0.6667, 0.6667, 0.2194], ["C", 0.8333, 0.0, 0.2194], ["C", 0.6667, 0.1667, 0.2194], ["C", 0.8333, 0.5, 0.2194], ["C", 0.0, 0.8333, 0.2194], ["C", 0.0, 0.3333, 0.2194], ["H", 0.1667, 0.6667, 0.2414], ["H", 0.3333, 0.0, 0.2414], ["H", 0.1667, 0.1667, 0.2414], ["H", 0.3333, 0.5, 0.2414], ["H", 0.5, 0.8333, 0.2414], ["H", 0.5, 0.3333, 0.2414], ["H", 0.6667, 0.6667, 0.2414], ["H", 0.8333, 0.0, 0.2414], ["H", 0.6667, 0.1667, 0.2414], ["H", 0.8333, 0.5, 0.2414], ["H", 0.0, 0.8333, 0.2414], ["H", 0.0, 0.3333, 0.2414], ["Sr", 0.5253, 0.6955, 0.8613], ["Sc", 0.2186, 0.0833, 0.8623], ["O", 0.9758, 0.8042, 0.6467], ["O", 0.3013, 0.4769, 0.9168], ["O", 0.6876, 0.8549, 0.9657], ["O", 0.7849, 0.075, 0.7294], ["O", 0.7289, 0.2588, 0.7763], ["O", 0.4953, 0.5177, 0.5974], ["Sr", 0.0462, 0.3727, 0.632], ["Sr", 0.9094, 0.3974, 0.817], ["O", 0.7266, 0.4658, 0.8133], ["Sc", 0.3316, 0.3365, 0.94], ["O", 0.7801, 0.892, 0.8534], ["Sr", 0.4478, 0.7118, 0.6235], ["O", 0.9784, 0.3471, 0.9131], ["O", 0.9529, 0.8205, 0.7222], ["Sc", 0.8738, 0.409, 0.8872], ["O", 0.49, 0.5806, 0.8129], ["O", 0.23, 0.3752, 0.6672], ["Sr", 0.0234, 0.2413, 0.6953], ["O", 0.494, 0.5056, 0.966], ["Sr", 0.1532, 0.3599, 0.8762], ["Sr", 0.3386, 0.7097, 0.8048], ["Sr", 0.8487, 0.7135, 0.8794], ["O", 0.9987, 0.0152, 0.967], ["O", 0.7477, 0.5753, 0.688], ["O", 0.5095, 0.0144, 0.9626], ["Sc", 0.2134, 0.7257, 0.874], ["O", 0.1601, 0.8295, 0.5944], ["O", 0.2098, 0.7181, 0.6425], ["Sc", 0.1459, 0.4863, 0.9388], ["O", 0.8422, 0.6848, 0.9663], ["O", 0.4217, 0.2127, 0.8478], ["O", 0.3239, 0.1771, 0.966], ["O", 0.085, 0.608, 0.783], ["O", 0.6173, 0.8436, 0.7761], ["O", 0.6086, 0.4019, 0.7331], ["O", 0.2765, 0.1833, 0.898], ["Sr", 0.7396, 0.2345, 0.9409], ["Sr", 0.0317, 0.6547, 0.6849], ["Sc", 0.6292, 0.0321, 0.7864], ["O", 0.855, 0.6826, 0.5958], ["O", 0.5113, 0.3591, 0.924], ["Sr", 0.3514, 0.3222, 0.6294], ["O", 0.2214, 0.7188, 0.7223], ["Sc", 0.8723, 0.2586, 0.7485], ["O", 0.3489, 0.5978, 0.76], ["O", 0.3063, 0.649, 0.9662], ["O", 0.9692, 0.5685, 0.8602], ["O", 0.1159, 0.1658, 0.8406], ["Sc", 0.7597, 0.626, 0.7277], ["Sr", 0.4853, 0.7504, 0.9322], ["O", 0.6658, 0.3513, 0.5962], ["Sr", 0.6951, 0.3338, 0.692], ["Sc", 0.6693, 0.5293, 0.9403], ["O", 0.103, 0.9755, 0.7826], ["Sc", 0.8992, 0.0805, 0.8359], ["O", 0.0105, 0.8448, 0.9187], ["Sr", 0.6889, 0.201, 0.627], ["O", 0.8544, 0.1691, 0.5967], ["O", 0.428, 0.8427, 0.8879], ["Sr", 0.49, 0.8378, 0.7309], ["O", 0.8721, 0.1196, 0.7963], ["O", 0.4936, 0.9894, 0.5985], ["Sc", 0.026, 0.6708, 0.6222], ["O", 0.4358, 0.9737, 0.7658], ["Sr", 0.4652, 0.5009, 0.6926], ["O", 0.671, 0.8394, 0.5962], ["Sr", 0.604, 0.0529, 0.8644], ["O", 0.0198, 0.5142, 0.5949], ["O", 0.4429, 0.3056, 0.7898], ["O", 0.168, 0.3405, 0.9658], ["Sr", 0.9032, 0.9703, 0.6183], ["O", 0.7443, 0.6315, 0.7706], ["Sc", 0.8617, 0.86, 0.9425], ["O", 0.9935, 0.4998, 0.9658], ["O", 0.8295, 0.527, 0.9162], ["O", 0.6581, 0.2536, 0.8921], ["O", 0.1855, 0.8869, 0.8527], ["O", 0.8861, 0.0947, 0.6574], ["Sr", 0.3473, 0.0505, 0.8062], ["O", 0.6752, 0.3708, 0.9675], ["Sc", 0.1463, 0.5489, 0.7474], ["Sr", 0.8657, 0.9355, 0.7584], ["O", 0.5858, 0.5036, 0.8656], ["O", 0.6937, 0.712, 0.9185], ["O", 0.5146, 0.2501, 0.6546], ["Sr", 0.1797, 0.245, 0.788], ["O", 0.1769, 0.3335, 0.5963], ["Sr", 0.3081, 0.978, 0.631], ["O", 0.307, 0.1433, 0.5962], ["O", 0.5194, 0.9724, 0.8201], ["O", 0.0832, 0.3201, 0.7508], ["O", 0.8893, 0.4676, 0.6484], ["O", 0.6206, 0.6997, 0.7265], ["Sr", 0.2944, 0.9982, 0.9331], ["O", 0.1531, 0.6585, 0.9146], ["O", 0.8807, 0.239, 0.8555], ["O", 0.1552, 0.8236, 0.9667], ["O", 0.5768, 0.6729, 0.6569], ["Sc", 0.5492, 0.6376, 0.7722], ["Sr", 0.9496, 0.7198, 0.8042], ["Sc", 0.5366, 0.4265, 0.8263], ["O", 0.2601, 0.5996, 0.8514], ["Sc", 0.01, 0.6754, 0.9384], ["O", 0.9374, 0.4207, 0.7206], ["Sr", 0.1946, 0.9085, 0.7428], ["Sc", 0.5108, 0.3173, 0.8856], ["Sr", 0.7004, 0.5432, 0.634], ["Sr", 0.8071, 0.8369, 0.6802], ["Sc", 0.6399, 0.3867, 0.7726]]}, "structure_after_r2scan": {"lattice_angstrom": [[9.228, 5.328, 0.0], [-9.228, 5.328, 0.0], [0.0, 0.0, 48.768]], "sites_fractional": [["Si", 0.9997, 0.4972, 0.5624], ["Si", 0.1691, 0.8355, 0.562], ["Si", 0.0019, 0.0002, 0.5532], ["Si", 0.1672, 0.3341, 0.5633], ["Si", 0.3322, 0.6656, 0.5539], ["Si", 0.3307, 0.1605, 0.5635], ["Si", 0.5025, 0.5016, 0.5641], ["Si", 0.6674, 0.8286, 0.5634], ["Si", 0.4995, 0.9984, 0.5646], ["Si", 0.6659, 0.3347, 0.5639], ["Si", 0.834, 0.6644, 0.5632], ["Si", 0.8396, 0.1682, 0.5639], ["C", 0.1656, 0.6669, 0.5485], ["C", 0.3356, 0.9989, 0.5493], ["C", 0.1686, 0.1685, 0.5488], ["C", 0.3343, 0.4991, 0.5491], ["C", 0.5019, 0.8332, 0.5497], ["C", 0.4969, 0.3317, 0.5504], ["C", 0.6681, 0.6652, 0.5496], ["C", 0.8324, 0.9981, 0.5493], ["C", 0.6683, 0.1652, 0.5511], ["C", 0.8342, 0.4993, 0.5494], ["C", 0.001, 0.8322, 0.5485], ["C", 0.0022, 0.333, 0.5492], ["Si", 0.166, 0.6667, 0.5096], ["Si", 0.3348, 0.0006, 0.5109], ["Si", 0.1676, 0.1678, 0.5098], ["Si", 0.3334, 0.4992, 0.5099], ["Si", 0.5008, 0.8339, 0.5101], ["Si", 0.5, 0.333, 0.5115], ["Si", 0.6668, 0.6655, 0.511], ["Si", 0.8324, 0.9995, 0.5099], ["Si", 0.6669, 0.1672, 0.5117], ["Si", 0.8324, 0.4989, 0.511], ["Si", 0.9999, 0.8325, 0.5096], ["Si", 0.9996, 0.333, 0.5108], ["C", 0.1667, 0.5, 0.4975], ["C", 0.3333, 0.8333, 0.4975], ["C", 0.1667, 1.0, 0.4975], ["C", 0.3333, 0.3333, 0.4975], ["C", 0.5, 0.6667, 0.4975], ["C", 0.5, 0.1667, 0.4975], ["C", 0.6667, 0.5, 0.4975], ["C", 0.8333, 0.8333, 0.4975], ["C", 0.6667, 1.0, 0.4975], ["C", 0.8333, 0.3333, 0.4975], ["C", 0.0, 0.6667, 0.4975], ["C", 0.0, 0.1667, 0.4975], ["Si", 0.1667, 0.5, 0.4587], ["Si", 0.3333, 0.8333, 0.4587], ["Si", 0.1667, 1.0, 0.4587], ["Si", 0.3333, 0.3333, 0.4587], ["Si", 0.5, 0.6667, 0.4587], ["Si", 0.5, 0.1667, 0.4587], ["Si", 0.6667, 0.5, 0.4587], ["Si", 0.8333, 0.8333, 0.4587], ["Si", 0.6667, 1.0, 0.4587], ["Si", 0.8333, 0.3333, 0.4587], ["Si", 0.0, 0.6667, 0.4587], ["Si", 0.0, 0.1667, 0.4587], ["C", 0.1667, 0.6667, 0.4457], ["C", 0.3333, 0.0, 0.4457], ["C", 0.1667, 0.1667, 0.4457], ["C", 0.3333, 0.5, 0.4457], ["C", 0.5, 0.8333, 0.4457], ["C", 0.5, 0.3333, 0.4457], ["C", 0.6667, 0.6667, 0.4457], ["C", 0.8333, 0.0, 0.4457], ["C", 0.6667, 0.1667, 0.4457], ["C", 0.8333, 0.5, 0.4457], ["C", 0.0, 0.8333, 0.4457], ["C", 0.0, 0.3333, 0.4457], ["Si", 0.1667, 0.6667, 0.407], ["Si", 0.3333, 0.0, 0.407], ["Si", 0.1667, 0.1667, 0.407], ["Si", 0.3333, 0.5, 0.407], ["Si", 0.5, 0.8333, 0.407], ["Si", 0.5, 0.3333, 0.407], ["Si", 0.6667, 0.6667, 0.407], ["Si", 0.8333, 0.0, 0.407], ["Si", 0.6667, 0.1667, 0.407], ["Si", 0.8333, 0.5, 0.407], ["Si", 0.0, 0.8333, 0.407], ["Si", 0.0, 0.3333, 0.407], ["C", 1.0, 0.5, 0.3942], ["C", 0.1667, 0.8333, 0.3942], ["C", 0.0, 0.0, 0.3942], ["C", 0.1667, 0.3333, 0.3942], ["C", 0.3333, 0.6667, 0.3942], ["C", 0.3333, 0.1667, 0.3942], ["C", 0.5, 0.5, 0.3942], ["C", 0.6667, 0.8333, 0.3942], ["C", 0.5, 1.0, 0.3942], ["C", 0.6667, 0.3333, 0.3942], ["C", 0.8333, 0.6667, 0.3942], ["C", 0.8333, 0.1667, 0.3942], ["Si", 1.0, 0.5, 0.3554], ["Si", 0.1667, 0.8333, 0.3554], ["Si", 0.0, 0.0, 0.3554], ["Si", 0.1667, 0.3333, 0.3554], ["Si", 0.3333, 0.6667, 0.3554], ["Si", 0.3333, 0.1667, 0.3554], ["Si", 0.5, 0.5, 0.3554], ["Si", 0.6667, 0.8333, 0.3554], ["Si", 0.5, 1.0, 0.3554], ["Si", 0.6667, 0.3333, 0.3554], ["Si", 0.8333, 0.6667, 0.3554], ["Si", 0.8333, 0.1667, 0.3554], ["C", 0.1667, 0.6667, 0.3425], ["C", 0.3333, 0.0, 0.3425], ["C", 0.1667, 0.1667, 0.3425], ["C", 0.3333, 0.5, 0.3425], ["C", 0.5, 0.8333, 0.3425], ["C", 0.5, 0.3333, 0.3425], ["C", 0.6667, 0.6667, 0.3425], ["C", 0.8333, 0.0, 0.3425], ["C", 0.6667, 0.1667, 0.3425], ["C", 0.8333, 0.5, 0.3425], ["C", 0.0, 0.8333, 0.3425], ["C", 0.0, 0.3333, 0.3425], ["H", 0.1667, 0.6667, 0.3205], ["H", 0.3333, 0.0, 0.3205], ["H", 0.1667, 0.1667, 0.3205], ["H", 0.3333, 0.5, 0.3205], ["H", 0.5, 0.8333, 0.3205], ["H", 0.5, 0.3333, 0.3205], ["H", 0.6667, 0.6667, 0.3205], ["H", 0.8333, 0.0, 0.3205], ["H", 0.6667, 0.1667, 0.3205], ["H", 0.8333, 0.5, 0.3205], ["H", 0.0, 0.8333, 0.3205], ["H", 0.0, 0.3333, 0.3205], ["Si", 0.9977, 0.5018, 0.9995], ["Si", 0.1638, 0.8308, 0.9998], ["Si", 0.0028, 0.0043, 0.9997], ["Si", 0.1676, 0.3328, 0.9997], ["Si", 0.3267, 0.6624, 0.9985], ["Si", 0.3309, 0.1669, 0.9997], ["Si", 0.4971, 0.5009, 0.9997], ["Si", 0.6661, 0.8355, 0.9984], ["Si", 0.4974, 0.999, 0.9966], ["Si", 0.666, 0.3419, 0.0004], ["Si", 0.8351, 0.6706, 0.0006], ["Si", 0.8331, 0.1668, 0.008], ["C", 0.164, 0.6652, 0.0131], ["C", 0.3332, 0.9998, 0.0117], ["C", 0.1663, 0.1682, 0.0133], ["C", 0.3315, 0.5, 0.0129], ["C", 0.4977, 0.8331, 0.0109], ["C", 0.4976, 0.3342, 0.0131], ["C", 0.6661, 0.6686, 0.0121], ["C", 0.8325, 0.9997, 0.0133], ["C", 0.6649, 0.1687, 0.0115], ["C", 0.8343, 0.5037, 0.0133], ["C", 0.0, 0.8363, 0.0131], ["C", 0.0006, 0.3354, 0.0127], ["Si", 0.1661, 0.6665, 0.0513], ["Si", 0.3332, 0.9992, 0.0508], ["Si", 0.1672, 0.1669, 0.0515], ["Si", 0.3334, 0.4999, 0.0513], ["Si", 0.4986, 0.8326, 0.0504], ["Si", 0.4992, 0.3338, 0.0514], ["Si", 0.6659, 0.6667, 0.0511], ["Si", 0.8331, 0.9989, 0.0523], ["Si", 0.6652, 0.1664, 0.0519], ["Si", 0.8339, 0.5016, 0.0517], ["Si", 0.0005, 0.8339, 0.0515], ["Si", 0.0012, 0.3345, 0.0523], ["C", 0.1667, 0.5, 0.0644], ["C", 0.3333, 0.8333, 0.0644], ["C", 0.1667, 1.0, 0.0644], ["C", 0.3333, 0.3333, 0.0644], ["C", 0.5, 0.6667, 0.0644], ["C", 0.5, 0.1667, 0.0644], ["C", 0.6667, 0.5, 0.0644], ["C", 0.8333, 0.8333, 0.0644], ["C", 0.6667, 1.0, 0.0644], ["C", 0.8333, 0.3333, 0.0644], ["C", 0.0, 0.6667, 0.0644], ["C", 0.0, 0.1667, 0.0644], ["Si", 0.1667, 0.5, 0.1033], ["Si", 0.3333, 0.8333, 0.1033], ["Si", 0.1667, 1.0, 0.1033], ["Si", 0.3333, 0.3333, 0.1033], ["Si", 0.5, 0.6667, 0.1033], ["Si", 0.5, 0.1667, 0.1033], ["Si", 0.6667, 0.5, 0.1033], ["Si", 0.8333, 0.8333, 0.1033], ["Si", 0.6667, 1.0, 0.1033], ["Si", 0.8333, 0.3333, 0.1033], ["Si", 0.0, 0.6667, 0.1033], ["Si", 0.0, 0.1667, 0.1033], ["C", 0.1667, 0.6667, 0.1162], ["C", 0.3333, 0.0, 0.1162], ["C", 0.1667, 0.1667, 0.1162], ["C", 0.3333, 0.5, 0.1162], ["C", 0.5, 0.8333, 0.1162], ["C", 0.5, 0.3333, 0.1162], ["C", 0.6667, 0.6667, 0.1162], ["C", 0.8333, 0.0, 0.1162], ["C", 0.6667, 0.1667, 0.1162], ["C", 0.8333, 0.5, 0.1162], ["C", 0.0, 0.8333, 0.1162], ["C", 0.0, 0.3333, 0.1162], ["Si", 0.1667, 0.6667, 0.1549], ["Si", 0.3333, 0.0, 0.1549], ["Si", 0.1667, 0.1667, 0.1549], ["Si", 0.3333, 0.5, 0.1549], ["Si", 0.5, 0.8333, 0.1549], ["Si", 0.5, 0.3333, 0.1549], ["Si", 0.6667, 0.6667, 0.1549], ["Si", 0.8333, 0.0, 0.1549], ["Si", 0.6667, 0.1667, 0.1549], ["Si", 0.8333, 0.5, 0.1549], ["Si", 0.0, 0.8333, 0.1549], ["Si", 0.0, 0.3333, 0.1549], ["C", 1.0, 0.5, 0.1677], ["C", 0.1667, 0.8333, 0.1677], ["C", 0.0, 0.0, 0.1677], ["C", 0.1667, 0.3333, 0.1677], ["C", 0.3333, 0.6667, 0.1677], ["C", 0.3333, 0.1667, 0.1677], ["C", 0.5, 0.5, 0.1677], ["C", 0.6667, 0.8333, 0.1677], ["C", 0.5, 1.0, 0.1677], ["C", 0.6667, 0.3333, 0.1677], ["C", 0.8333, 0.6667, 0.1677], ["C", 0.8333, 0.1667, 0.1677], ["Si", 1.0, 0.5, 0.2065], ["Si", 0.1667, 0.8333, 0.2065], ["Si", 0.0, 0.0, 0.2065], ["Si", 0.1667, 0.3333, 0.2065], ["Si", 0.3333, 0.6667, 0.2065], ["Si", 0.3333, 0.1667, 0.2065], ["Si", 0.5, 0.5, 0.2065], ["Si", 0.6667, 0.8333, 0.2065], ["Si", 0.5, 1.0, 0.2065], ["Si", 0.6667, 0.3333, 0.2065], ["Si", 0.8333, 0.6667, 0.2065], ["Si", 0.8333, 0.1667, 0.2065], ["C", 0.1667, 0.6667, 0.2194], ["C", 0.3333, 0.0, 0.2194], ["C", 0.1667, 0.1667, 0.2194], ["C", 0.3333, 0.5, 0.2194], ["C", 0.5, 0.8333, 0.2194], ["C", 0.5, 0.3333, 0.2194], ["C", 0.6667, 0.6667, 0.2194], ["C", 0.8333, 0.0, 0.2194], ["C", 0.6667, 0.1667, 0.2194], ["C", 0.8333, 0.5, 0.2194], ["C", 0.0, 0.8333, 0.2194], ["C", 0.0, 0.3333, 0.2194], ["H", 0.1667, 0.6667, 0.2414], ["H", 0.3333, 0.0, 0.2414], ["H", 0.1667, 0.1667, 0.2414], ["H", 0.3333, 0.5, 0.2414], ["H", 0.5, 0.8333, 0.2414], ["H", 0.5, 0.3333, 0.2414], ["H", 0.6667, 0.6667, 0.2414], ["H", 0.8333, 0.0, 0.2414], ["H", 0.6667, 0.1667, 0.2414], ["H", 0.8333, 0.5, 0.2414], ["H", 0.0, 0.8333, 0.2414], ["H", 0.0, 0.3333, 0.2414], ["Sr", 0.5242, 0.6731, 0.8544], ["Sc", 0.2075, 0.0491, 0.8636], ["O", 0.9548, 0.7682, 0.6481], ["O", 0.2931, 0.4594, 0.9169], ["O", 0.6866, 0.8494, 0.9653], ["O", 0.767, 0.0035, 0.7282], ["O", 0.6963, 0.1855, 0.775], ["O", 0.4977, 0.5147, 0.5969], ["Sr", 0.0453, 0.36, 0.6316], ["Sr", 0.8846, 0.3353, 0.8149], ["O", 0.6969, 0.394, 0.8122], ["Sc", 0.3297, 0.3292, 0.9414], ["O", 0.7934, 0.8301, 0.8477], ["Sr", 0.4509, 0.6976, 0.6236], ["O", 0.9755, 0.3326, 0.9121], ["O", 0.9293, 0.7606, 0.7241], ["Sc", 0.8593, 0.3808, 0.8859], ["O", 0.4556, 0.5132, 0.811], ["O", 0.2111, 0.3294, 0.6663], ["Sr", 0.0037, 0.1896, 0.6942], ["O", 0.4938, 0.499, 0.9659], ["Sr", 0.1445, 0.3275, 0.8768], ["Sr", 0.3058, 0.6452, 0.803], ["Sr", 0.8409, 0.6828, 0.8804], ["O", 0.9953, 0.0072, 0.9669], ["O", 0.7296, 0.531, 0.6879], ["O", 0.5088, 0.013, 0.9633], ["Sc", 0.2297, 0.7056, 0.8754], ["O", 0.1566, 0.8261, 0.5947], ["O", 0.2057, 0.7042, 0.6425], ["Sc", 0.141, 0.4742, 0.9385], ["O", 0.8406, 0.6752, 0.9663], ["O", 0.4129, 0.1689, 0.849], ["O", 0.3214, 0.1697, 0.9666], ["O", 0.0576, 0.5521, 0.7807], ["O", 0.5915, 0.779, 0.7763], ["O", 0.5959, 0.3454, 0.7322], ["O", 0.2691, 0.1627, 0.8977], ["Sr", 0.7352, 0.2221, 0.941], ["Sr", 0.0142, 0.6232, 0.6845], ["Sc", 0.6023, 0.9629, 0.7879], ["O", 0.8526, 0.6782, 0.5959], ["O", 0.5054, 0.3484, 0.924], ["Sr", 0.355, 0.3165, 0.6281], ["O", 0.1935, 0.6505, 0.7213], ["Sc", 0.8431, 0.1853, 0.7478], ["O", 0.3199, 0.5318, 0.7586], ["O", 0.3068, 0.6431, 0.9657], ["O", 0.9313, 0.525, 0.8562], ["O", 0.1054, 0.1291, 0.8409], ["Sc", 0.7362, 0.5689, 0.7283], ["Sr", 0.4862, 0.7244, 0.9311], ["O", 0.6632, 0.3426, 0.5965], ["Sr", 0.6867, 0.2926, 0.6906], ["Sc", 0.6693, 0.5132, 0.9406], ["O", 0.0751, 0.9112, 0.7868], ["Sc", 0.8862, 0.0313, 0.8358], ["O", 0.0065, 0.8314, 0.9186], ["Sr", 0.6871, 0.1835, 0.6256], ["O", 0.86, 0.1632, 0.5966], ["O", 0.4401, 0.8123, 0.8866], ["Sr", 0.4587, 0.7724, 0.7315], ["O", 0.8464, 0.0601, 0.7967], ["O", 0.4918, 0.9824, 0.5978], ["Sc", 0.0282, 0.6641, 0.6216], ["O", 0.3992, 0.8919, 0.7693], ["Sr", 0.4478, 0.4474, 0.6919], ["O", 0.6691, 0.8349, 0.5962], ["Sr", 0.5772, 0.035, 0.8632], ["O", 0.0168, 0.5071, 0.5951], ["O", 0.4178, 0.2389, 0.7896], ["O", 0.1645, 0.3335, 0.9663], ["Sr", 0.8988, 0.9405, 0.6194], ["O", 0.7156, 0.5689, 0.7711], ["Sc", 0.8594, 0.8478, 0.9426], ["O", 0.9918, 0.4916, 0.9659], ["O", 0.8286, 0.5064, 0.9166], ["O", 0.6457, 0.2302, 0.8937], ["O", 0.196, 0.86, 0.8563], ["O", 0.8554, 0.0414, 0.6586], ["Sr", 0.3227, 0.9875, 0.8082], ["O", 0.6729, 0.3595, 0.9677], ["Sc", 0.1156, 0.4779, 0.7459], ["Sr", 0.8435, 0.8725, 0.7607], ["O", 0.5688, 0.4695, 0.8635], ["O", 0.6952, 0.694, 0.9191], ["O", 0.4991, 0.2126, 0.6538], ["Sr", 0.1607, 0.1851, 0.7882], ["O", 0.1842, 0.3378, 0.5959], ["Sr", 0.3153, 0.9733, 0.6308], ["O", 0.3024, 0.1355, 0.5959], ["O", 0.5005, 0.9003, 0.8225], ["O", 0.0544, 0.2542, 0.7523], ["O", 0.8784, 0.4337, 0.649], ["O", 0.5914, 0.636, 0.7268], ["Sr", 0.2957, 0.9911, 0.9345], ["O", 0.1557, 0.6504, 0.9152], ["O", 0.8552, 0.1854, 0.8551], ["O", 0.1518, 0.8165, 0.9669], ["O", 0.5558, 0.6272, 0.6571], ["Sc", 0.5205, 0.5726, 0.7711], ["Sr", 0.903, 0.6528, 0.8099], ["Sc", 0.5116, 0.3686, 0.8256], ["O", 0.2456, 0.5626, 0.8518], ["Sc", 0.0096, 0.6654, 0.9385], ["O", 0.9138, 0.3487, 0.7199], ["Sr", 0.145, 0.8046, 0.7499], ["Sc", 0.4972, 0.2935, 0.8861], ["Sr", 0.703, 0.5252, 0.6345], ["Sr", 0.7777, 0.7965, 0.6833], ["Sc", 0.614, 0.3201, 0.7721]]}, "definitions": "The barrier for holes is the channel's valence edge less the insulator's, and that for electrons is the insulator's conduction edge less the channel's. By our own rule, the glass's valence edge passes over one filled level for every 20 anions, which in oxides usually puts it 0.2 to 0.7 eV under the highest, and with nitrogen can put it further. Its conduction edge passes over up to as many empty levels that are spread over fewer than ten atoms.", "run_times": ["r²SCAN and HSE06 on the channel's crystal (8 atoms): 8 s on 16 vCPUs (Intel Xeon).", "melt, quench and vibrations of the glass with PET-MAD, 6 runs (99 atoms): 781 to 2,694 s each on 4 vCPUs (AMD EPYC, Intel Xeon).", "r²SCAN relaxation of the glass in the DFT code, 6 runs (99 atoms): 149 to 707 s each on 16 vCPUs (AMD EPYC, Intel Xeon).", "levels of the glass in the DFT code, once with HSE06 and twice with dielectric-dependent PBE0, 6 runs (99 atoms): 249 to 1,090 s each on 16 vCPUs (AMD EPYC, Intel Xeon).", "melt and quench of the insulator on the channel with PET-MAD, 10 runs (279 atoms): 1,026 to 2,203 s each on 16 vCPUs (AMD EPYC).", "r²SCAN relaxation of the stack in the DFT code, 10 runs (375 atoms): 272 to 489 s each on 16 vCPUs (AMD EPYC, Intel Xeon)."]}